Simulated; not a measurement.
{"material": "amorphous Zn₆₁In₃₉ oxide", "family": "amorphous oxide semiconductors", "design": {"base": "In", "second": "Zn", "second_percent": 61, "third": null, "third_percent": 0, "fourth": null, "fourth_percent": 0}, "nominal_atomic_percent": {"In": 17.77, "O": 54.44, "Zn": 27.79}, "method": "One cell of this glass, which learned potentials quenched from the melt and DFT then relaxed. One cell's values scatter about the glass's. Springs kept the hot anions from pairing. So fast a quench leaves more disorder than a real glass has, and the composition may really crystallise or unmix. VASP then calculated the cells in r²SCAN+rVV10 at one k-point, without spin. A cell counts as relaxed if no force is over 0.15 eV/Å. A learned potential proposes how the ions follow a strain or a field, and directions in which it slides are pinned. That can leave one cell's modulus a fifth too high. The moduli are Voigt's averages, an upper bound. Neighbours are counted within 1.32 times the cation's usual distance to its three nearest anions, and their means are over the cations. The mean bond length averages each kind of bond's median. The formation energy is from the elements' crystals and molecules, whose runs had their own cutoff and k-meshes, with no correction. The electrons' responses are plain r²SCAN's. ε∞ is from our DFT code, by perturbation theory on a 3×3×3 mesh, with the cells as VASP had relaxed them. The ions' part of κ is VASP's, with Born charges from a finite field at one k-point. The spectrum is VASP's, of independent electrons on a 3×3×3 mesh, with the empty bands raised by HSE06's shift. Tauc's line is fitted where α is 30,000 to 200,000 per cm, and no gap is given where it ends well below the cells' lowest transitions. The index is at 633 nm, from our DFT code's ε∞, with that spectrum's dispersion.", "check_against_measurements": {"summary": "Against measurements on dense films and bulk glasses of oxides and oxynitrides, this method's mean error, and its root-mean-square error in a change, were: density 1% low and 5% (45 cases); Young's modulus 18% low and 21% (29 cases); index 1% high and 3% (34 cases); dielectric constant κ 3% low and 37% (76 cases); Tauc gap 13% low and 23% (31 cases, and 1 with no value). Over amorphous materials of all sorts, they were 1% high and 2% for 50 bond lengths, and 1% high and 13% for 53 coordination numbers. No formation energy or thermal conductivity was compared. Those cases had ε∞ from VASP's finite field at one k-point, so the index and κ with our DFT code's ε∞ haven't been compared with measurements.", "properties": {"density": {"bar": "met", "least_change_taken_as_resolved": "12%"}, "Young's modulus": {"bar": "missed, with an error in a change of 21% (23% among films), against a bar of 11% and 64% for predicting no change", "least_change_taken_as_resolved": "26%"}, "refractive index": {"bar": "missed, with an error in a change of 4.1% among films, against a bar of 3.5% and 19% for predicting no change", "least_change_taken_as_resolved": "7%"}, "dielectric constant κ": {"bar": "missed, with an error in a change of 37% (45% among films), against a bar of 15% and 90% for predicting no change", "least_change_taken_as_resolved": "57%"}, "mean bond length": {"bar": "missed, with an error in a change of 2.7% among films, against a bar of 2% and 22% for predicting no change", "least_change_taken_as_resolved": "4%"}, "mean coordination number": {"bar": "missed, with an error in a change of 13% (15% among films), against a bar of 10% and 69% for predicting no change", "least_change_taken_as_resolved": "17%"}}}, "atoms_in_the_cell": {"In": 18, "O": 55, "Zn": 28}, "density_g_per_cm3": 6.208, "youngs_modulus_gpa": 99.603, "mean_coordination": 4.761, "mean_bond_length_angstrom": 2.066, "formation_energy_ev_per_atom": -1.617, "static_dielectric_constant": 15.398, "refractive_index": 2.256, "bulk_modulus_gpa": 95.097, "shear_modulus_gpa": 37.574, "electronic_dielectric_constant": 4.582, "hse06_gap_between_levels_at_gamma_ev": 1.949, "failures": [], "structure_from_the_learned_potential": {"cubic_cell_side_angstrom": 10.898, "positions_angstrom": {"In": [[0.85, 2.305, 10.725], [8.748, 9.029, 5.942], [7.758, 3.686, 5.7], [8.962, 0.975, 1.082], [5.146, 9.243, 6.95], [4.565, 8.809, 3.052], [3.842, 1.449, 1.715], [3.512, 10.231, 10.506], [7.519, 6.506, 2.521], [3.018, 7.13, 10.327], [2.011, 2.848, 6.67], [8.921, 9.756, 9.563], [4.168, 3.447, 10.113], [9.571, 9.292, 2.628], [6.165, 6.468, 5.409], [6.616, 0.603, 3.931], [2.863, 6.318, 5.447], [4.337, 5.338, 2.493]], "O": [[7.786, 5.385, 4.393], [7.755, 10.557, 2.354], [10.57, 5.151, 3.809], [10.725, 10.124, 5.443], [7.482, 10.852, 10.579], [5.534, 2.073, 2.83], [2.413, 5.724, 3.424], [2.037, 0.719, 0.678], [5.984, 0.26, 7.861], [1.432, 7.588, 6.417], [6.896, 5.215, 6.999], [9.129, 5.72, 1.36], [5.179, 10.155, 4.605], [0.086, 4.28, 7.126], [6.183, 5.1, 1.546], [0.658, 9.355, 8.601], [8.109, 0.032, 5.235], [4.787, 10.099, 1.419], [9.294, 2.71, 4.572], [3.271, 10.089, 6.699], [9.016, 10.403, 7.651], [3.857, 8.736, 9.098], [10.401, 0.414, 2.706], [5.044, 3.404, 8.134], [7.674, 5.397, 9.639], [9.129, 7.716, 9.116], [6.345, 2.176, 5.455], [2.952, 8.239, 4.188], [8.432, 2.919, 1.495], [7.069, 7.712, 0.704], [0.488, 3.033, 1.848], [1.374, 2.954, 4.592], [4.726, 4.916, 4.565], [10.344, 0.541, 10.459], [9.758, 8.957, 0.562], [6.349, 2.908, 10.418], [1.317, 6.598, 9.284], [3.663, 1.914, 5.782], [8.186, 2.668, 7.579], [9.513, 7.133, 6.558], [4.495, 5.667, 9.761], [8.681, 7.965, 3.892], [2.63, 0.476, 3.272], [2.051, 8.939, 0.462], [0.553, 1.615, 7.443], [6.915, 8.192, 6.632], [2.186, 3.295, 9.405], [4.368, 1.192, 10.436], [3.646, 7.068, 1.44], [0.662, 8.701, 2.97], [10.227, 3.458, 9.916], [5.765, 7.216, 3.469], [4.494, 7.023, 6.639], [3.661, 3.562, 1.334], [2.787, 4.799, 6.947]], "Zn": [[6.487, 3.183, 1.448], [5.073, 1.789, 7.088], [1.509, 10.224, 2.063], [4.563, 5.308, 7.739], [6.175, 1.082, 9.704], [1.011, 1.668, 3.203], [6.659, 9.578, 0.967], [1.366, 4.879, 8.516], [8.849, 4.331, 10.84], [9.586, 3.96, 2.634], [2.342, 8.764, 7.738], [0.015, 7.438, 7.986], [10.687, 3.902, 5.312], [9.035, 7.13, 0.049], [3.384, 0.106, 5.03], [0.113, 10.715, 7.34], [8.046, 6.568, 7.924], [2.003, 7.416, 2.512], [6.18, 6.133, 10.699], [10.062, 2.833, 8.112], [0.513, 9.708, 10.522], [1.348, 4.284, 3.005], [1.224, 8.885, 4.943], [4.768, 3.04, 4.604], [9.563, 6.392, 4.796], [9.821, 0.84, 4.669], [6.95, 3.819, 8.69], [7.716, 0.841, 7.039]]}}, "structure_relaxed_by_dft": {"cubic_cell_side_angstrom": 10.852, "positions_angstrom": {"In": [[0.87, 2.291, 10.699], [8.69, 8.994, 5.908], [7.826, 3.669, 5.717], [8.948, 0.97, 1.074], [5.11, 9.179, 6.967], [4.571, 8.765, 3.036], [3.832, 1.423, 1.687], [3.492, 10.154, 10.447], [7.494, 6.475, 2.519], [2.976, 7.069, 10.275], [2.132, 2.756, 6.734], [8.883, 9.703, 9.512], [4.117, 3.4, 10.036], [9.524, 9.27, 2.638], [6.135, 6.406, 5.422], [6.602, 0.619, 3.914], [2.814, 6.26, 5.389], [4.319, 5.313, 2.468]], "O": [[7.763, 5.327, 4.358], [7.725, 10.537, 2.34], [10.569, 5.125, 3.834], [10.712, 10.098, 5.425], [7.462, 10.814, 10.527], [5.508, 2.074, 2.799], [2.401, 5.736, 3.349], [2.022, 0.675, 0.649], [5.965, 0.216, 7.831], [1.417, 7.541, 6.377], [6.943, 5.168, 6.971], [9.136, 5.72, 1.39], [5.184, 10.109, 4.578], [10.503, 4.496, 7.172], [6.165, 5.076, 1.537], [0.701, 9.347, 8.57], [8.103, 0.041, 5.199], [4.76, 10.074, 1.407], [9.331, 2.718, 4.563], [3.258, 10.068, 6.696], [9.008, 10.342, 7.611], [3.873, 8.658, 9.046], [10.39, 0.418, 2.691], [4.951, 3.409, 8.041], [7.666, 5.354, 9.619], [9.137, 7.668, 9.091], [6.368, 2.203, 5.409], [2.949, 8.222, 4.169], [8.423, 2.921, 1.462], [7.053, 7.683, 0.696], [0.491, 2.999, 1.855], [1.444, 2.989, 4.632], [4.652, 4.903, 4.564], [10.3, 0.605, 10.359], [9.722, 8.98, 0.561], [6.281, 2.901, 10.348], [1.264, 6.512, 9.285], [3.707, 1.864, 5.742], [8.084, 2.598, 7.613], [9.476, 7.15, 6.514], [4.448, 5.608, 9.728], [8.621, 7.933, 3.874], [2.623, 0.486, 3.252], [2.039, 8.856, 0.461], [0.439, 1.704, 7.245], [6.861, 8.154, 6.591], [2.162, 3.152, 9.224], [4.328, 1.171, 10.35], [3.704, 7.057, 1.404], [0.641, 8.651, 2.947], [10.323, 3.586, 9.863], [5.74, 7.159, 3.477], [4.43, 6.955, 6.624], [3.593, 3.535, 1.292], [2.582, 4.783, 6.922]], "Zn": [[6.477, 3.168, 1.419], [5.135, 1.775, 7.029], [1.473, 10.202, 2.076], [4.371, 5.29, 7.72], [6.154, 1.069, 9.654], [1.023, 1.691, 3.271], [6.633, 9.545, 0.955], [1.078, 4.763, 8.549], [8.87, 4.338, 10.823], [9.529, 3.898, 2.728], [2.345, 8.692, 7.678], [0.034, 7.379, 7.939], [10.765, 3.932, 5.401], [9.053, 7.115, 0.073], [3.377, 0.06, 4.993], [0.146, 10.705, 7.325], [8.135, 6.445, 7.905], [2.019, 7.432, 2.435], [6.153, 6.107, 10.638], [9.938, 2.84, 8.113], [0.527, 9.707, 10.479], [1.345, 4.285, 2.967], [1.212, 8.84, 4.903], [4.77, 3.03, 4.56], [9.536, 6.362, 4.779], [9.831, 0.86, 4.703], [6.859, 3.839, 8.637], [7.697, 0.798, 7.012]]}}, "run_times": ["r²SCAN response to a field in our DFT code, 4 runs (101 atoms): 30 to 37 s each on one H100."]}